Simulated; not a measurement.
{"material": "amorphous Sn₀.₆Sc₀.₄O₁.₈ on SiGe₃", "family": "amorphous insulators on silicon, germanium and other cubic channels", "design": {"channel": "SiGe3", "host": "Sn", "guest": "Sc", "share": 0.4, "nitrogen": 0}, "what": "one periodic stack of amorphous Sn₀.₆Sc₀.₄O₁.₈ and SiGe₃(001), with two interfaces", "formula": "Sc18Sn27Ge64O97Si24", "method": "A stack is periodic, with two abrupt interfaces on SiGe₃(001), and has no native oxide, interlayer, hydrogen or fixed charge. The insulator has just enough extra anions to take the electrons of the faces' cut bonds. The channel is an unstrained, ordered cell of eight atoms, and not a random alloy. The insulator was melted and quenched between the faces by the learned potential PET-MAD, with every mass set to 25 u, under restraints that keep the channel whole, its back bonds free of anions, the anions apart and the film unpolarised. Then r²SCAN relaxed it for up to about eight steps at one k-point, with the channel's inner planes held, and lined up the two sides by the potentials at their atoms. The insulator's edges are medians over 6 cells of the glass alone, which PET-MAD quenched and r²SCAN relaxed. They are from PBE0 with 1/ε∞ of exact exchange, in one snapshot of PET-MAD's zero-point and 300 K vibrations. The channel's edges are HSE06's at r²SCAN's lattice, with the valence edge raised as spin–orbit coupling raises r²SCAN's. The code is our DFT code, but for the channel's lattice and spin–orbit shift and the glass's ε∞, which are VASP's.", "check_against_measurements": {"summary": "This method failed its check, against internal photoemission from one group on 12 channels and photoemission from seven groups on silicon. Between channels, a change in the insulator's conduction edge over the channel's valence edge was 0.68 eV off (root mean square), where 0.5 was allowed and predicting no change gives 0.70. A change of insulator was 0.69 eV off for electrons, against 0.64, and 0.87 for holes, against 0.92. Without silica, both were about twice as far off as predicting no change. Against internal photoemission, the conduction edges of insulators other than silica lay 0.5 eV too low on silicon, on average, and 0.5 eV too high on germanium. Barriers for holes were 0.7 eV too high on average, and Al₂O₃'s and HfO₂'s on silicon 0.9 to 2.3 eV too high. Nine of the alloy channels weren't compared, SiGe among them. The channel's gap, which the barrier for electrons subtracts, is unchecked, as are the density, the permittivity and the bonds.", "properties": {}}, "caveats": ["The potential feels no long-range field, and it sets where the ions near the interface end up, and so the interface's dipole. Melting eight pairs again in r²SCAN moved their mean barriers by up to 0.7 eV, and the standard errors leave that out.", "A stack has a gap if r²SCAN gives it over 0.3 eV at its one k-point. The others are averaged in, and the mean is unsound if they are the majority.", "By our own rule, a cell is partly crystallised if its cations' strongest Bragg peak is over half a perfect crystal's. Glassy ones have 0.15 to 0.4 of it, and some lie between.", "The hybrid's gaps of these glasses can miss those of real films by about 2 eV either way. Silica's is 9.9 eV against a measured 8.9 (Afanas'ev and Stesmans, 2000)."], "this_stack": {"electron_barrier_ev": null, "hole_barrier_ev": null, "r2scan_gap_at_one_k_point_ev": 0.035}, "mean_of_all_stacks": {"electron_barrier_ev": null, "hole_barrier_ev": null, "percent_with_a_gap": 10.0}, "partly_crystallised": false, "strongest_bragg_peak_of_the_cations": 0.205, "mean_atom_of_the_channel_faces": {"bonds_to_insulator_anions": 2.25, "bonds_to_insulator_cations": 0.0, "bonds_along_the_face": 0.0, "share_with_under_four_bonds": 0.0}, "largest_force_left_ev_angstrom": 0.123, "quench_ps": 14.1, "structure_from_learned_potential": {"lattice_angstrom": [[11.229, 0.0, 0.0], [0.0, 11.229, 0.0], [0.0, 0.0, 35.923]], "sites_fractional": [["Ge", 0.9998, 0.0471, 0.3916], ["Ge", 0.2221, 0.25, 0.3867], ["Ge", 0.9869, 0.48, 0.3847], ["Ge", 0.2498, 0.7987, 0.3986], ["Ge", 0.4948, 0.9826, 0.3935], ["Ge", 0.7729, 0.2735, 0.3886], ["Ge", 0.5219, 0.5403, 0.3888], ["Ge", 0.7269, 0.7591, 0.3912], ["Ge", 0.3773, 0.1287, 0.3556], ["Ge", 0.387, 0.6219, 0.3416], ["Ge", 0.8688, 0.1364, 0.3465], ["Ge", 0.8689, 0.6343, 0.3538], ["Si", 0.1216, 0.3779, 0.3438], ["Si", 0.1129, 0.8989, 0.3565], ["Si", 0.6293, 0.3882, 0.3532], ["Si", 0.6231, 0.8843, 0.3483], ["Si", 0.2501, 0.0031, 0.3157], ["Si", 0.2511, 0.4971, 0.3094], ["Si", 0.7499, 0.002, 0.3119], ["Si", 0.7517, 0.505, 0.3136], ["Ge", 0.0004, 0.2508, 0.3089], ["Ge", 0.0039, 0.7575, 0.3162], ["Ge", 0.5033, 0.2555, 0.3157], ["Ge", 0.5094, 0.7602, 0.309], ["Ge", 0.1264, 0.1236, 0.2735], ["Ge", 0.3736, 0.3764, 0.2735], ["Ge", 0.1264, 0.6236, 0.2735], ["Ge", 0.3736, 0.8764, 0.2735], ["Ge", 0.6264, 0.1236, 0.2735], ["Ge", 0.8736, 0.3764, 0.2735], ["Ge", 0.6264, 0.6236, 0.2735], ["Ge", 0.8736, 0.8764, 0.2735], ["Ge", 0.0014, 0.9986, 0.2336], ["Ge", 0.2486, 0.2514, 0.2336], ["Ge", 0.0014, 0.4986, 0.2336], ["Ge", 0.2486, 0.7514, 0.2336], ["Ge", 0.5014, 0.9986, 0.2336], ["Ge", 0.7486, 0.2514, 0.2336], ["Ge", 0.5014, 0.4986, 0.2336], ["Ge", 0.7486, 0.7514, 0.2336], ["Ge", 0.3736, 0.1236, 0.1945], ["Ge", 0.3736, 0.6236, 0.1945], ["Ge", 0.8736, 0.1236, 0.1945], ["Ge", 0.8736, 0.6236, 0.1945], ["Si", 0.1264, 0.3764, 0.1945], ["Si", 0.1264, 0.8764, 0.1945], ["Si", 0.6264, 0.3764, 0.1945], ["Si", 0.6264, 0.8764, 0.1945], ["Si", 0.2486, 0.9986, 0.1563], ["Si", 0.2486, 0.4986, 0.1563], ["Si", 0.7486, 0.9986, 0.1563], ["Si", 0.7486, 0.4986, 0.1563], ["Ge", 0.0014, 0.2514, 0.1563], ["Ge", 0.0014, 0.7514, 0.1563], ["Ge", 0.5014, 0.2514, 0.1563], ["Ge", 0.5014, 0.7514, 0.1563], ["Ge", 0.1264, 0.1236, 0.1172], ["Ge", 0.3736, 0.3764, 0.1172], ["Ge", 0.1264, 0.6236, 0.1172], ["Ge", 0.3736, 0.8764, 0.1172], ["Ge", 0.6264, 0.1236, 0.1172], ["Ge", 0.8736, 0.3764, 0.1172], ["Ge", 0.6264, 0.6236, 0.1172], ["Ge", 0.8736, 0.8764, 0.1172], ["Ge", 0.0007, 0.0016, 0.0762], ["Ge", 0.2539, 0.2394, 0.0758], ["Ge", 0.0039, 0.4965, 0.0748], ["Ge", 0.2497, 0.753, 0.077], ["Ge", 0.5154, 0.9926, 0.0748], ["Ge", 0.7478, 0.2501, 0.0769], ["Ge", 0.5042, 0.494, 0.0765], ["Ge", 0.7552, 0.7472, 0.0733], ["Ge", 0.3924, 0.1177, 0.0358], ["Ge", 0.3772, 0.6253, 0.0375], ["Ge", 0.8475, 0.0995, 0.0373], ["Ge", 0.8844, 0.6226, 0.0314], ["Si", 0.1072, 0.3453, 0.0385], ["Si", 0.14, 0.8886, 0.0387], ["Si", 0.6416, 0.3876, 0.0382], ["Si", 0.6556, 0.8856, 0.0308], ["Si", 0.2866, 0.9753, 0.9974], ["Si", 0.2419, 0.4169, 0.995], ["Si", 0.7885, 0.9346, 0.972], ["Si", 0.8201, 0.4959, 0.979], ["Ge", 0.953, 0.2465, 0.9981], ["Ge", 0.0186, 0.7789, 0.995], ["Ge", 0.5096, 0.2689, 0.9989], ["Ge", 0.4972, 0.7661, 0.997], ["Sn", 0.3694, 0.5314, 0.9379], ["O", 0.5341, 0.2045, 0.875], ["O", 0.3057, 0.4111, 0.8626], ["O", 0.1781, 0.9178, 0.5921], ["O", 0.9663, 0.6487, 0.789], ["Sn", 0.0011, 0.3324, 0.5857], ["O", 0.7403, 0.8295, 0.9448], ["O", 0.7265, 0.4338, 0.7605], ["Sc", 0.5841, 0.3095, 0.7665], ["O", 0.9297, 0.5402, 0.9529], ["Sc", 0.2386, 0.5407, 0.6772], ["O", 0.1115, 0.7507, 0.9562], ["Sn", 0.9326, 0.5427, 0.8988], ["O", 0.8101, 0.6557, 0.7085], ["O", 0.5145, 0.4779, 0.8976], ["O", 0.5543, 0.7041, 0.7519], ["O", 0.9481, 0.4293, 0.7369], ["O", 0.2384, 0.0887, 0.811], ["O", 0.1181, 0.1855, 0.5849], ["O", 0.7742, 0.8472, 0.4274], ["Sc", 0.8177, 0.2267, 0.6442], ["Sn", 0.9263, 0.2673, 0.8515], ["Sc", 0.4953, 0.5751, 0.7125], ["Sn", 0.6383, 0.5973, 0.9109], ["O", 0.907, 0.9878, 0.571], ["O", 0.8439, 0.2344, 0.587], ["O", 0.241, 0.0365, 0.9596], ["O", 0.2567, 0.6947, 0.4352], ["O", 0.0047, 0.2005, 0.7277], ["O", 0.3403, 0.6599, 0.7135], ["O", 0.79, 0.2468, 0.8839], ["O", 0.0761, 0.194, 0.8677], ["O", 0.3871, 0.2895, 0.8066], ["O", 0.9284, 0.1655, 0.8031], ["O", 0.3549, 0.1066, 0.5987], ["Sn", 0.4859, 0.855, 0.666], ["O", 0.3696, 0.86, 0.9884], ["O", 0.8174, 0.0744, 0.6805], ["Sn", 0.2935, 0.8075, 0.7405], ["O", 0.2621, 0.6205, 0.9], ["Sn", 0.2528, 0.519, 0.4293], ["O", 0.401, 0.9812, 0.8574], ["O", 0.1589, 0.3778, 0.6513], ["O", 0.6399, 0.2169, 0.66], ["O", 0.5607, 0.1329, 0.7964], ["O", 0.5335, 0.3237, 0.6037], ["Sc", 0.6728, 0.1705, 0.9179], ["O", 0.3716, 0.3538, 0.9944], ["O", 0.8818, 0.3716, 0.6687], ["O", 0.2792, 0.2093, 0.7416], ["O", 0.0271, 0.9732, 0.7376], ["Sn", 0.0029, 0.0571, 0.6904], ["O", 0.3799, 0.8813, 0.406], ["O", 0.6716, 0.0037, 0.884], ["O", 0.9892, 0.1599, 0.643], ["O", 0.0221, 0.2179, 0.9559], ["O", 0.5253, 0.7264, 0.9476], ["Sn", 0.4809, 0.362, 0.8546], ["O", 0.7711, 0.5381, 0.8763], ["O", 0.4053, 0.5043, 0.6649], ["O", 0.6221, 0.6478, 0.4061], ["O", 0.2019, 0.416, 0.9511], ["Sc", 0.2291, 0.2233, 0.6331], ["O", 0.3434, 0.979, 0.7455], ["O", 0.1191, 0.1448, 0.4037], ["O", 0.2613, 0.704, 0.358], ["O", 0.6274, 0.4605, 0.6884], ["O", 0.1734, 0.45, 0.7243], ["Sn", 0.0374, 0.0304, 0.6026], ["Sc", 0.0794, 0.099, 0.779], ["Sc", 0.2403, 0.9062, 0.8306], ["O", 0.1357, 0.3143, 0.7948], ["O", 0.7224, 0.1876, 0.4245], ["Sc", 0.2253, 0.2446, 0.8401], ["O", 0.5752, 0.0024, 0.4335], ["O", 0.2635, 0.556, 0.0083], ["O", 0.9273, 0.0264, 0.4331], ["Sc", 0.7746, 0.0876, 0.5547], ["Sn", 0.5227, 0.7335, 0.8067], ["O", 0.8354, 0.3536, 0.9864], ["Sn", 0.7023, 0.7746, 0.728], ["Sn", 0.2043, 0.8312, 0.6421], ["O", 0.5032, 0.0305, 0.6618], ["O", 0.4529, 0.5923, 0.8309], ["O", 0.3552, 0.8011, 0.7946], ["O", 0.2794, 0.1975, 0.8967], ["O", 0.2254, 0.5317, 0.7929], ["O", 0.429, 0.506, 0.4265], ["O", 0.4502, 0.4269, 0.7455], ["O", 0.5633, 0.2503, 0.9544], ["Sn", 0.6533, 0.0987, 0.7058], ["Sc", 0.794, 0.4836, 0.7085], ["O", 0.6053, 0.8903, 0.8161], ["O", 0.6284, 0.0624, 0.5838], ["Sn", 0.5192, 0.1481, 0.6164], ["Sc", 0.3893, 0.1169, 0.7775], ["Sn", 0.7832, 0.8242, 0.8293], ["O", 0.1895, 0.7352, 0.8448], ["O", 0.3916, 0.2391, 0.6597], ["Sc", 0.8724, 0.2838, 0.7636], ["O", 0.4831, 0.9976, 0.9327], ["O", 0.1292, 0.7507, 0.7354], ["Sc", 0.3483, 0.1007, 0.6994], ["Sc", 0.046, 0.3455, 0.6958], ["O", 0.0796, 0.5339, 0.4205], ["O", 0.3852, 0.8357, 0.6188], ["O", 0.8874, 0.3734, 0.4039], ["Sn", 0.5168, 0.3709, 0.6564], ["O", 0.9257, 0.905, 0.9812], ["O", 0.9027, 0.4032, 0.8132], ["O", 0.2551, 0.3423, 0.4252], ["O", 0.2025, 0.919, 0.8891], ["Sn", 0.3552, 0.9452, 0.5707], ["O", 0.6117, 0.7423, 0.8795], ["O", 0.5806, 0.7171, 0.6792], ["O", 0.0828, 0.9216, 0.8028], ["O", 0.6949, 0.6706, 0.8104], ["O", 0.6964, 0.5306, 0.9582], ["O", 0.614, 0.3865, 0.8197], ["Sn", 0.5945, 0.8739, 0.9166], ["Sn", 0.751, 0.0217, 0.4481], ["O", 0.0213, 0.4017, 0.8843], ["Sn", 0.5606, 0.0508, 0.8439], ["O", 0.7562, 0.0547, 0.5004], ["Sc", 0.7468, 0.5017, 0.8132], ["Sn", 0.141, 0.7568, 0.9018], ["O", 0.9834, 0.7005, 0.8848], ["Sn", 0.2853, 0.3778, 0.7638], ["O", 0.7532, 0.0616, 0.9561], ["O", 0.8191, 0.8466, 0.766], ["Sn", 0.3265, 0.0348, 0.9099], ["Sn", 0.2815, 0.5833, 0.8432], ["Sc", 0.1264, 0.2802, 0.9185], ["O", 0.6206, 0.9227, 0.7115], ["O", 0.7278, 0.2151, 0.7414], ["O", 0.0451, 0.925, 0.6511], ["O", 0.313, 0.8843, 0.6852], ["O", 0.1879, 0.1109, 0.6738], ["O", 0.1719, 0.6644, 0.6453], ["Sc", 0.0465, 0.4982, 0.7795], ["O", 0.5016, 0.1681, 0.7281], ["Sn", 0.9989, 0.8109, 0.7673]]}, "structure_after_r2scan": {"lattice_angstrom": [[11.229, 0.0, 0.0], [0.0, 11.229, 0.0], [0.0, 0.0, 35.923]], "sites_fractional": [["Ge", 0.0062, 0.0431, 0.3949], ["Ge", 0.2189, 0.2524, 0.3896], ["Ge", 0.9864, 0.4775, 0.3885], ["Ge", 0.2517, 0.79, 0.4032], ["Ge", 0.4932, 0.9756, 0.3927], ["Ge", 0.7761, 0.269, 0.3906], ["Ge", 0.5246, 0.5324, 0.3921], ["Ge", 0.7251, 0.7548, 0.3924], ["Ge", 0.3739, 0.1284, 0.3571], ["Ge", 0.3861, 0.6067, 0.3448], ["Ge", 0.8731, 0.1296, 0.3489], ["Ge", 0.8706, 0.6317, 0.3552], ["Si", 0.118, 0.3756, 0.3454], ["Si", 0.1199, 0.8929, 0.3586], ["Si", 0.6313, 0.3823, 0.3556], ["Si", 0.6238, 0.8802, 0.3481], ["Si", 0.2503, 0.0025, 0.3165], ["Si", 0.2471, 0.4934, 0.3097], ["Si", 0.7504, 0.0006, 0.3121], ["Si", 0.7505, 0.5029, 0.3149], ["Ge", 0.9982, 0.2485, 0.3097], ["Ge", 0.0047, 0.7557, 0.317], ["Ge", 0.5033, 0.2539, 0.3165], ["Ge", 0.5013, 0.7547, 0.3112], ["Ge", 0.1264, 0.1236, 0.2735], ["Ge", 0.3736, 0.3764, 0.2735], ["Ge", 0.1264, 0.6236, 0.2735], ["Ge", 0.3736, 0.8764, 0.2735], ["Ge", 0.6264, 0.1236, 0.2735], ["Ge", 0.8736, 0.3764, 0.2735], ["Ge", 0.6264, 0.6236, 0.2735], ["Ge", 0.8736, 0.8764, 0.2735], ["Ge", 0.0014, 0.9986, 0.2336], ["Ge", 0.2486, 0.2514, 0.2336], ["Ge", 0.0014, 0.4986, 0.2336], ["Ge", 0.2486, 0.7514, 0.2336], ["Ge", 0.5014, 0.9986, 0.2336], ["Ge", 0.7486, 0.2514, 0.2336], ["Ge", 0.5014, 0.4986, 0.2336], ["Ge", 0.7486, 0.7514, 0.2336], ["Ge", 0.3736, 0.1236, 0.1945], ["Ge", 0.3736, 0.6236, 0.1945], ["Ge", 0.8736, 0.1236, 0.1945], ["Ge", 0.8736, 0.6236, 0.1945], ["Si", 0.1264, 0.3764, 0.1945], ["Si", 0.1264, 0.8764, 0.1945], ["Si", 0.6264, 0.3764, 0.1945], ["Si", 0.6264, 0.8764, 0.1945], ["Si", 0.2486, 0.9986, 0.1563], ["Si", 0.2486, 0.4986, 0.1563], ["Si", 0.7486, 0.9986, 0.1563], ["Si", 0.7486, 0.4986, 0.1563], ["Ge", 0.0014, 0.2514, 0.1563], ["Ge", 0.0014, 0.7514, 0.1563], ["Ge", 0.5014, 0.2514, 0.1563], ["Ge", 0.5014, 0.7514, 0.1563], ["Ge", 0.1264, 0.1236, 0.1172], ["Ge", 0.3736, 0.3764, 0.1172], ["Ge", 0.1264, 0.6236, 0.1172], ["Ge", 0.3736, 0.8764, 0.1172], ["Ge", 0.6264, 0.1236, 0.1172], ["Ge", 0.8736, 0.3764, 0.1172], ["Ge", 0.6264, 0.6236, 0.1172], ["Ge", 0.8736, 0.8764, 0.1172], ["Ge", 0.0046, 0.9965, 0.0778], ["Ge", 0.2525, 0.2407, 0.0763], ["Ge", 0.9992, 0.5012, 0.075], ["Ge", 0.2485, 0.7526, 0.0783], ["Ge", 0.5085, 0.9968, 0.0761], ["Ge", 0.7475, 0.2498, 0.0781], ["Ge", 0.504, 0.4943, 0.0775], ["Ge", 0.7512, 0.7485, 0.0743], ["Ge", 0.3858, 0.1194, 0.0357], ["Ge", 0.3756, 0.625, 0.0405], ["Ge", 0.8708, 0.1165, 0.0403], ["Ge", 0.8767, 0.6265, 0.0315], ["Si", 0.1068, 0.3504, 0.0403], ["Si", 0.135, 0.8832, 0.0395], ["Si", 0.6355, 0.3791, 0.0399], ["Si", 0.6421, 0.8856, 0.0346], ["Si", 0.2776, 0.9736, 0.0005], ["Si", 0.2458, 0.4216, 0.9979], ["Si", 0.7674, 0.9449, 0.9785], ["Si", 0.8092, 0.4982, 0.9812], ["Ge", 0.9562, 0.2595, 0.998], ["Ge", 0.0013, 0.7855, 0.9975], ["Ge", 0.5048, 0.2688, 0.0001], ["Ge", 0.4886, 0.7656, 0.0018], ["Sn", 0.3265, 0.5575, 0.9355], ["O", 0.5127, 0.2015, 0.8768], ["O", 0.269, 0.4035, 0.8642], ["O", 0.1312, 0.9168, 0.59], ["O", 0.921, 0.6655, 0.789], ["Sn", 0.9525, 0.3024, 0.5636], ["O", 0.7259, 0.8428, 0.9497], ["O", 0.6917, 0.4372, 0.7623], ["Sc", 0.5496, 0.3148, 0.768], ["O", 0.9147, 0.5307, 0.9522], ["Sc", 0.2063, 0.5316, 0.6737], ["O", 0.0803, 0.7604, 0.9558], ["Sn", 0.9004, 0.5368, 0.8978], ["O", 0.763, 0.6566, 0.7087], ["O", 0.4755, 0.4714, 0.9017], ["O", 0.5171, 0.7052, 0.7524], ["O", 0.9171, 0.4436, 0.7366], ["O", 0.2198, 0.0768, 0.8103], ["O", 0.0716, 0.1738, 0.5806], ["O", 0.7638, 0.8429, 0.43], ["Sc", 0.7843, 0.2253, 0.6423], ["Sn", 0.9061, 0.2615, 0.8517], ["Sc", 0.4549, 0.5729, 0.7137], ["Sn", 0.607, 0.5843, 0.9151], ["O", 0.8527, 0.9705, 0.5766], ["O", 0.8048, 0.2193, 0.5834], ["O", 0.2239, 0.0278, 0.9627], ["O", 0.2384, 0.7087, 0.4449], ["O", 0.9766, 0.206, 0.7276], ["O", 0.296, 0.6495, 0.7157], ["O", 0.7794, 0.2375, 0.8878], ["O", 0.0569, 0.1943, 0.8698], ["O", 0.3593, 0.2834, 0.8074], ["O", 0.9066, 0.1633, 0.8031], ["O", 0.3086, 0.11, 0.5971], ["Sn", 0.4373, 0.8548, 0.661], ["O", 0.3594, 0.8563, 0.9944], ["O", 0.7905, 0.0817, 0.6821], ["Sn", 0.2566, 0.8053, 0.7386], ["O", 0.1892, 0.6015, 0.8998], ["Sn", 0.2513, 0.5368, 0.4262], ["O", 0.3695, 0.974, 0.8606], ["O", 0.1239, 0.3768, 0.6512], ["O", 0.6055, 0.2099, 0.6606], ["O", 0.5307, 0.1244, 0.7986], ["O", 0.5041, 0.3192, 0.6041], ["Sc", 0.6571, 0.1662, 0.9191], ["O", 0.3802, 0.3727, 0.0007], ["O", 0.838, 0.3669, 0.6705], ["O", 0.2459, 0.2019, 0.7422], ["O", 0.0044, 0.9737, 0.7362], ["Sn", 0.974, 0.0618, 0.6898], ["O", 0.3953, 0.8518, 0.4007], ["O", 0.6439, 0.0012, 0.8867], ["O", 0.9573, 0.1612, 0.642], ["O", 0.018, 0.2357, 0.9551], ["O", 0.5192, 0.7241, 0.9541], ["Sn", 0.4461, 0.355, 0.8574], ["O", 0.7349, 0.5227, 0.8797], ["O", 0.3758, 0.5034, 0.6643], ["O", 0.628, 0.6401, 0.4078], ["O", 0.2082, 0.4164, 0.9538], ["Sc", 0.1829, 0.221, 0.6306], ["O", 0.3154, 0.9741, 0.7415], ["O", 0.1202, 0.1456, 0.409], ["O", 0.2637, 0.6472, 0.3768], ["O", 0.5854, 0.4507, 0.6925], ["O", 0.1424, 0.4502, 0.7228], ["Sn", 0.99, 0.025, 0.6022], ["Sc", 0.0599, 0.1083, 0.7774], ["Sc", 0.207, 0.9025, 0.8308], ["O", 0.1103, 0.2887, 0.7956], ["O", 0.726, 0.1877, 0.4282], ["Sc", 0.2049, 0.2291, 0.8399], ["O", 0.5674, 0.0036, 0.4337], ["O", 0.2576, 0.5616, 0.0116], ["O", 0.9249, 0.0212, 0.4352], ["Sc", 0.7275, 0.0678, 0.5542], ["Sn", 0.4804, 0.7295, 0.8069], ["O", 0.8287, 0.3587, 0.9933], ["Sn", 0.6583, 0.7818, 0.7256], ["Sn", 0.1599, 0.8266, 0.6385], ["O", 0.4496, 0.0282, 0.6597], ["O", 0.4029, 0.6045, 0.837], ["O", 0.316, 0.8017, 0.7933], ["O", 0.2617, 0.1909, 0.8982], ["O", 0.1789, 0.5216, 0.7937], ["O", 0.4287, 0.5235, 0.4306], ["O", 0.4088, 0.4286, 0.7484], ["O", 0.5503, 0.252, 0.9549], ["Sn", 0.6297, 0.1063, 0.7085], ["Sc", 0.7548, 0.4833, 0.7097], ["O", 0.5647, 0.8827, 0.8202], ["O", 0.578, 0.0532, 0.583], ["Sn", 0.4745, 0.1453, 0.6154], ["Sc", 0.3663, 0.1086, 0.7759], ["Sn", 0.7447, 0.8186, 0.8275], ["O", 0.1478, 0.7329, 0.8448], ["O", 0.3515, 0.242, 0.6581], ["Sc", 0.8484, 0.2931, 0.7663], ["O", 0.455, 0.9819, 0.9353], ["O", 0.0902, 0.7394, 0.743], ["Sc", 0.315, 0.1064, 0.698], ["Sc", 0.0054, 0.35, 0.6946], ["O", 0.0733, 0.533, 0.4251], ["O", 0.3373, 0.8358, 0.6146], ["O", 0.8881, 0.3695, 0.4074], ["Sn", 0.4841, 0.3663, 0.6564], ["O", 0.9032, 0.9145, 0.9908], ["O", 0.8551, 0.3909, 0.8168], ["O", 0.2583, 0.3564, 0.4239], ["O", 0.1699, 0.9148, 0.8904], ["Sn", 0.304, 0.9525, 0.5664], ["O", 0.5923, 0.733, 0.8853], ["O", 0.5323, 0.7247, 0.6798], ["O", 0.0491, 0.9298, 0.8038], ["O", 0.6509, 0.6664, 0.8134], ["O", 0.6804, 0.5252, 0.9623], ["O", 0.5727, 0.3915, 0.8215], ["Sn", 0.5787, 0.8684, 0.9202], ["Sn", 0.7452, 0.0179, 0.4473], ["O", 0.9996, 0.4046, 0.8828], ["Sn", 0.5278, 0.045, 0.8466], ["O", 0.7383, 0.044, 0.5007], ["Sc", 0.7119, 0.4984, 0.815], ["Sn", 0.0931, 0.7581, 0.9005], ["O", 0.9323, 0.7029, 0.8872], ["Sn", 0.2447, 0.3695, 0.7645], ["O", 0.7372, 0.0737, 0.9629], ["O", 0.774, 0.8544, 0.7645], ["Sn", 0.2993, 0.025, 0.9118], ["Sn", 0.2311, 0.5744, 0.8438], ["Sc", 0.119, 0.2951, 0.9158], ["O", 0.5873, 0.9339, 0.7103], ["O", 0.6992, 0.2183, 0.7457], ["O", 0.0072, 0.9241, 0.6514], ["O", 0.2662, 0.8678, 0.6829], ["O", 0.1535, 0.1107, 0.6733], ["O", 0.1294, 0.6608, 0.646], ["Sc", 0.033, 0.5643, 0.7616], ["O", 0.4721, 0.1717, 0.7288], ["Sn", 0.9551, 0.8298, 0.7688]]}, "definitions": "The barrier for holes is the channel's valence edge less the insulator's, and that for electrons is the insulator's conduction edge less the channel's. By our own rule, the glass's valence edge passes over one filled level for every 20 anions, which in oxides usually puts it 0.2 to 0.7 eV under the highest, and with nitrogen can put it further. Its conduction edge passes over up to as many empty levels that are spread over fewer than ten atoms.", "notes_on_the_results": {"why_null": "Most of this design's stacks have no gap, so charge can cross their interfaces and pin the line-up. The mean barriers are left null, as are those of each stack with no gap."}, "run_times": ["r²SCAN and HSE06 on the channel's crystal in our DFT code (8 atoms): 227 s on 16 vCPUs (AMD EPYC).", "melt, quench and vibrations of the glass with PET-MAD, 6 runs (112 atoms): 2,767 to 2,899 s each on 4 vCPUs (AMD EPYC).", "r²SCAN relaxation of the glass in our DFT code, 6 runs (112 atoms): 122 to 1,559 s each on 16 vCPUs (AMD EPYC, Intel Xeon).", "levels of the glass in our DFT code, once with HSE06 and twice with dielectric-dependent PBE0, 6 runs (112 atoms): 342 to 696 s each on 16 vCPUs (AMD EPYC, Intel Xeon).", "melt and quench of the insulator on the channel with PET-MAD, 10 runs (230 atoms): 563 to 1,586 s each on 16 vCPUs (AMD EPYC, Intel Xeon).", "r²SCAN relaxation of the stack in our DFT code, 10 runs (230 atoms): 217 to 622 s each on 16 vCPUs (AMD EPYC)."]}